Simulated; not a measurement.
{"title": "H₂O(g) → OH* + H*, at the two atoms of one dimer (bare Ge and bare Ge) on otherwise Cl-covered Ge(001)-2×1", "sort": "dissociative adsorption", "process": "epitaxy on Ge from the vapour, or its doping, pretreatment or contamination", "equation": "H₂O(g) → OH* + H*", "surface": "Cl-covered Ge(001)-2×1: rows of dimers, eight to a cell. Each dangling bond bears Cl, except at the reacting site. The site is the two atoms of one dimer (Ge and Ge), which are bare. What it costs to uncover a site isn't counted. In the equation, * marks a group on the surface.", "molecules": ["water"], "series": [{"series": "dissociative adsorption, as the cover of the other sites changes (reaction: H₂O(g) → OH* + H*; crystal: Ge; face: (001)-2×1; at the two atoms of one dimer (bare Ge and bare Ge))", "what_changes": "the cover of the other sites", "here": "Cl"}, {"series": "dissociative adsorption, as the crystal changes (reaction: H₂O(g) → OH* + H*; face: (001)-2×1; cover of the other sites: Cl; site: the two atoms of one dimer)", "what_changes": "the crystal", "here": "Ge, at the two atoms of one dimer (bare Ge and bare Ge)"}, {"series": "dissociative adsorption, as the reaction changes (crystal: Ge; face: (001)-2×1; cover of the other sites: Cl; at the two atoms of one dimer (bare Ge and bare Ge))", "what_changes": "the reaction", "here": "H₂O(g) → OH* + H*"}], "method": {"slab": "The slab has 7 atomic layers, and was built at the bulk's r²SCAN+rVV10 lattice constants. Its lowest two layers are held, as is the underside's ending of H. The top's reconstruction and cover were chosen, and weren't tested against others. For this record DFT relaxed all but the 64 held atoms of the slab's 158 (Ge₁₁₂H₃₂Cl₁₄), in a periodic cell of 16.00 by 16.00 Å at 90° (2.56 nm²) that is 25 Å high.", "dft": "Plane-wave PAW DFT in our DFT code, with a cutoff of 540 eV (around which the plane waves fade out), the single k-point (0.25, 0.25), Gaussian smearing of 0.02 eV and a dipole correction. Each gas is one molecule in a box, at the same cutoff. Structures were converged on r²SCAN+rVV10's own forces, to 0.03 eV/Å unless a doubt says otherwise, by our optimiser, in which a learned potential only chooses the next point. Each energy is then a single point with a search for lower electronic states, magnetic ones included. The values in HSE06-D3(BJ), rev-vdW-DF2 and RPBE are such single points on r²SCAN+rVV10's structures, and not those methods' own minima or saddles. RPBE has no dispersion term, so can put a state that dispersion binds, as it does a large adsorbed molecule, far too high.", "search": "Paths were searched with the potential PET-MAD (PET-MAD-S 1.6, learned from r²SCAN without spin), with D3(BJ) added. From 2 choices of reacting atoms it relaxed 108 poses with the bonds half made, tried to climb from 14 of them to saddles, and drove the bonds from 10 other starts, and found 20 paths, repeats included. One of the lowest paths was then tried in DFT. Each saddle has a negative curvature in DFT, and was followed down on both sides. A lower path, or another reaction altogether, may exist. Any barrier between the gas and the path's start wasn't searched for in DFT.", "clusters": "A value “on a cluster” is the slab's in HSE06-D3(BJ), plus the named method's less HSE06-D3(BJ)'s on H14Ge9O, which is cut from each structure around the reacting atoms, with H on its 12 cut bonds. A gas is its own cluster. Those runs are our DFT code's, all-electron and scalar-relativistic, with the functionals in x2c-TZVPPall with added diffuse functions, and with no counterpoise correction. Whatever the cluster leaves out, such as most of a molecule's binding by dispersion, stays the hybrid's. As a test of the cut, the change from r²SCAN+rVV10 to HSE06-D3(BJ) in the barrier differs by 0.03 eV between cluster and slab, or 3% of that value.", "zero_point_terms": "They are harmonic, from the vibrations of 9 atoms at and around the reacting bonds, with all the others held. Each is for r²SCAN+rVV10's own states, and needn't suit a method whose value is between others.", "warnings": "The optimiser's points go through the program's interface for dynamics, which can warn of a trajectory's energy whenever the search jumps to an unrelated structure. A real change of electronic state at a given structure shows against its single point, and is then listed as a doubt."}, "known_errors": ["This sort of step missed our check against measurements. Against 3 measured activation energies of hydrides' and HCl's sticking on Si(001) and Ge(001), with zero-point terms added and the lowest of our mechanisms for each, r²SCAN+rVV10 was off by 0.33 eV on average (98% of their mean size), and too low in each. On the same structures the error was 0.26 eV (77%) in HSE06-D3(BJ), 0.21 eV (62%) in rev-vdW-DF2, 0.19 eV (57%) in RPBE. An apparent activation energy of sticking is only a rough measure of the saddle's energy from the gas.", "In 94 random steps of this kind, a second search with two to four times the tries found a path more than 0.1 eV lower, or one with no barrier, in 6, where barriers averaged 1.0 eV. Six slower ones hadn't ended, and neither search can find a mechanism that wasn't among its routes.", "On our structures, mostly of non-metals, VASP's single points repeated 133 of r²SCAN+rVV10's barriers to 0.008 eV on average (1% of their mean size), and 159 reaction energies to 0.012 eV (1%). A finer k-mesh moved such values by under 0.01 eV on average (under 1%), and by 0.17 eV at most.", "Energies are electronic ones, extrapolated to no smearing, with no zero-point, thermal or entropy terms and no spin–orbit coupling. They hold for this slab and coverage, and the slab's size wasn't varied for this case."], "reacting_bonds": {"site_and_mechanism": "OH goes to a surface Ge atom and H to the other", "bonds_to_form": ["O159–Ge11", "H160–Ge12"], "bonds_to_break": ["O159–H160"]}, "outcome": "One saddle was found on the path.", "values": [{"quantity": "barrier", "definition": "The energy of the saddle less that of the adsorbed complex. The path itself starts 0.07 eV above the latter, and no barrier between those two was calculated.", "eV": {"r²SCAN+rVV10": 1.13, "HSE06-D3(BJ)": 1.29, "rev-vdW-DF2": 1.3, "RPBE": 1.29, "ωB97M-V on a cluster": 1.41}, "agreement": "The slab's 3 methods with dispersion span 0.17 eV, or 15% of r²SCAN+rVV10's value.", "zero_point_term_to_add_eV": {"r²SCAN+rVV10": -0.17}}, {"quantity": "saddle's energy from the gas", "definition": "The energy of the saddle less that of the reactants apart. It's negative where the saddle lies below the gas's level.", "eV": {"r²SCAN+rVV10": -0.04, "HSE06-D3(BJ)": 0.19, "rev-vdW-DF2": 0.23, "RPBE": 0.61, "ωB97M-V on a cluster": 0.22}, "agreement": "The slab's 3 methods with dispersion disagree on the sign, and span 0.27 eV. RPBE, without dispersion, has the opposite sign to r²SCAN+rVV10. ωB97M-V on a cluster has the opposite sign to r²SCAN+rVV10.", "zero_point_term_to_add_eV": {"r²SCAN+rVV10": -0.06}}, {"quantity": "reverse barrier", "definition": "The energy of the saddle less that of the path's end.", "eV": {"r²SCAN+rVV10": 1.39, "HSE06-D3(BJ)": 1.46, "rev-vdW-DF2": 1.21, "RPBE": 1.3, "ωB97M-V on a cluster": 1.62}, "agreement": "The slab's 3 methods with dispersion span 0.25 eV, or 18% of r²SCAN+rVV10's value.", "zero_point_term_to_add_eV": {"r²SCAN+rVV10": -0.06}}, {"quantity": "adsorption energy", "definition": "The energy of the adsorbed complex less that of the reactants apart. It's negative where the gas binds, before it reacts. Only places near the reacting sites were searched.", "eV": {"r²SCAN+rVV10": -1.17, "HSE06-D3(BJ)": -1.1, "rev-vdW-DF2": -1.08, "RPBE": -0.68, "ωB97M-V on a cluster": -1.19}, "agreement": "The slab's 3 methods with dispersion agree on the sign, and span 0.09 eV, or 8% of r²SCAN+rVV10's value. RPBE, without dispersion, has the same sign as r²SCAN+rVV10.", "zero_point_term_to_add_eV": {"r²SCAN+rVV10": 0.11}}, {"quantity": "reaction energy", "definition": "The energy of the path's end less that of the reactants apart. It's negative where the step releases energy. The product is the minimum in which this path ends, and may not be the lowest.", "eV": {"r²SCAN+rVV10": -1.43, "HSE06-D3(BJ)": -1.27, "rev-vdW-DF2": -0.98, "RPBE": -0.69, "ωB97M-V on a cluster": -1.4}, "agreement": "The slab's 3 methods with dispersion agree on the sign, and span 0.45 eV, or 31% of r²SCAN+rVV10's value. RPBE, without dispersion, has the same sign as r²SCAN+rVV10.", "zero_point_term_to_add_eV": {"r²SCAN+rVV10": 0.0}}], "rate_constants": {"about": "log₁₀ of rates in s⁻¹ over one saddle at one site, by harmonic transition-state theory. Each takes its method's energies, and r²SCAN+rVV10's quantum vibrations of the atoms that the zero-point terms cover, with those under 50 cm⁻¹ raised to that. The spread is that of the methods with dispersion. It isn't the whole error, since tunnelling, other paths, anharmonic motion and the other atoms' entropy are left out. None is given where a barrier is too low for the theory, or from a molecule that the method binds by under 3kT. They haven't been checked against measurements, and aren't rates of growth or etching.", "tables": [{"of": "From the gas over the saddle. It's for a free site and an ideal gas at 1 Torr, and holds while adsorbed molecules mostly desorb again. None is given where they would mostly fill the site.", "rates": [{"celsius": 300, "log10_per_second": {"r²SCAN+rVV10": 2.8, "HSE06-D3(BJ)": 0.8, "rev-vdW-DF2": 0.5, "RPBE": -2.9, "ωB97M-V on a cluster": 0.6}, "spread_in_decades": 2.3}, {"celsius": 400, "log10_per_second": {"r²SCAN+rVV10": 2.7, "HSE06-D3(BJ)": 1.0, "rev-vdW-DF2": 0.8, "RPBE": -2.1, "ωB97M-V on a cluster": 0.8}, "spread_in_decades": 1.9}, {"celsius": 500, "log10_per_second": {"r²SCAN+rVV10": 2.7, "HSE06-D3(BJ)": 1.2, "rev-vdW-DF2": 0.9, "RPBE": -1.6, "ωB97M-V on a cluster": 1.0}, "spread_in_decades": 1.8}]}, {"of": "From the adsorbed complex over the saddle. The molecule can desorb instead, so this doesn't rank gases by how readily they react.", "rates": [{"celsius": 300, "log10_per_second": {"r²SCAN+rVV10": 4.1, "HSE06-D3(BJ)": 2.8, "rev-vdW-DF2": 2.6, "RPBE": 2.7, "ωB97M-V on a cluster": 1.6}, "spread_in_decades": 2.5}, {"celsius": 400, "log10_per_second": {"r²SCAN+rVV10": 5.4, "HSE06-D3(BJ)": 4.2, "rev-vdW-DF2": 4.1, "RPBE": 4.2, "ωB97M-V on a cluster": 3.3}, "spread_in_decades": 2.1}, {"celsius": 500, "log10_per_second": {"r²SCAN+rVV10": 6.4, "HSE06-D3(BJ)": 5.4, "rev-vdW-DF2": 5.3, "RPBE": 5.3, "ωB97M-V on a cluster": 4.5}, "spread_in_decades": 1.9}]}, {"of": "Backwards from the path's end over the saddle.", "rates": [{"celsius": 300, "log10_per_second": {"r²SCAN+rVV10": 0.9, "HSE06-D3(BJ)": 0.3, "rev-vdW-DF2": 2.6, "RPBE": 1.7, "ωB97M-V on a cluster": -1.1}, "spread_in_decades": 3.7}, {"celsius": 400, "log10_per_second": {"r²SCAN+rVV10": 2.7, "HSE06-D3(BJ)": 2.1, "rev-vdW-DF2": 4.1, "RPBE": 3.4, "ωB97M-V on a cluster": 1.0}, "spread_in_decades": 3.1}, {"celsius": 500, "log10_per_second": {"r²SCAN+rVV10": 4.0, "HSE06-D3(BJ)": 3.5, "rev-vdW-DF2": 5.2, "RPBE": 4.6, "ωB97M-V on a cluster": 2.5}, "spread_in_decades": 2.7}]}]}, "states": {"about": "All of these are r²SCAN+rVV10's, unless a key names another method. An atom's number is its place in the cell, and a bonded neighbour is any atom within about 1.3 times the sum of the covalent radii, which at a saddle can be a mere contact. Energies count from the surface before the step, with any arriving gas far away. An imaginary wavenumber is from DFT's curvature along a direction that the optimiser's model gave, so its size is a lower limit. Stiff vibrations are the harmonic ones above 1300 cm⁻¹, of the atoms around the reacting bonds alone. Bader's charges are left out where their basins were doubtful, and on a slab with covalent bonds between like atoms, where their signs can mislead. Löwdin's are on another scale, and are too positive by the electrons that their orbitals miss, as their mean shows. A slab's gap and edges are those of the whole thin slab at its k-points, surface states and underside included, so they aren't the material's own. Those points omit Γ, so they can overstate even the slab's gap, and serve only to compare states. Where a molecule has no bound empty level, its LUMO is a state of its box. The dipole is the whole cell's, and is positive where its positive end is on top.", "in_order": [{"state": "the surface before the step", "is": "a minimum", "bonded_neighbours_Å": {"Ge11": "Ge23 2.43, Ge27 2.44, Ge12 2.53", "Ge12": "Ge11 2.53, Ge28 2.53, Ge24 2.53"}, "loewdin_charges_e": {"Ge11": 0.26, "Ge12": 0.01, "mean of all atoms": 0.03}, "gap_eV": {"r²SCAN+rVV10": 1.1, "HSE06-D3(BJ)": 1.51}, "band_edges_from_the_vacuum_eV": {"r²SCAN+rVV10": {"highest_filled": -6.46, "lowest_empty": -5.36}, "HSE06-D3(BJ)": {"highest_filled": -6.7, "lowest_empty": -5.19}}, "dipole_e_Å": -1.9}, {"state": "the arriving gas", "is": "a molecule of H₂O", "lengths_Å": {"O159–H160": 0.96}, "stiff_vibrations_per_cm": [1642, 3812, 3915], "bonded_neighbours_Å": {"O159": "H160 0.96, H161 0.96", "H160": "O159 0.96"}, "loewdin_charges_e": {"O159": -0.73, "H160": 0.43, "mean of all atoms": 0.04}, "homo_lumo_gap_eV": {"r²SCAN+rVV10": 7.22, "HSE06-D3(BJ)": 7.97}}, {"state": "the adsorbed complex", "is": "a minimum off the path, the lowest that was found with the gas whole, which may lie at another site", "energy_eV": -1.17, "lengths_Å": {"O159–H160": 0.98, "O159–Ge11": 2.08, "H160–Cl151": 2.28}, "stiff_vibrations_per_cm": [1628, 3418, 3555], "bonded_neighbours_Å": {"Ge11": "O159 2.08, Ge23 2.45, Ge27 2.46, Ge12 2.60", "Cl151": "Ge7 2.21", "O159": "H161 0.98, H160 0.98, Ge11 2.08", "H160": "O159 0.98"}, "loewdin_charges_e": {"Ge11": 0.34, "Cl151": -0.24, "O159": -0.58, "H160": 0.42, "mean of all atoms": 0.03}, "gap_eV": {"r²SCAN+rVV10": 1.69, "HSE06-D3(BJ)": 2.08}, "dipole_e_Å": -1.7}, {"state": "the path's start", "is": "a minimum", "energy_eV": -1.1, "lengths_Å": {"O159–Ge11": 2.09, "H160–Ge12": 3.84, "O159–H160": 0.97}}, {"state": "the saddle", "is": "a saddle", "energy_eV": -0.04, "lengths_Å": {"O159–Ge11": 1.91, "H160–Ge12": 1.76, "O159–H160": 1.4}, "angles_deg": {"H160–O159–Ge11": 86, "O159–H160–Ge12": 131}, "imaginary_wavenumber_per_cm": 1247, "stiff_vibrations_per_cm": [3684], "bonded_neighbours_Å": {"Ge11": "O159 1.91, Ge23 2.43, Ge27 2.44, Ge12 2.49", "Ge12": "H160 1.76, Ge24 2.45, Ge28 2.45, Ge11 2.49", "O159": "H161 0.97, Ge11 1.91", "H160": "Ge12 1.76"}, "loewdin_charges_e": {"Ge11": 0.42, "Ge12": -0.05, "O159": -0.63, "H160": 0.21, "mean of all atoms": 0.03}, "gap_eV": {"r²SCAN+rVV10": 1.75, "HSE06-D3(BJ)": 2.16}, "dipole_e_Å": -1.82}, {"state": "the path's end", "is": "a minimum", "energy_eV": -1.43, "lengths_Å": {"O159–Ge11": 1.78, "H160–Ge12": 1.53, "O159–H160": 3.81}, "stiff_vibrations_per_cm": [2099, 3762], "bonded_neighbours_Å": {"Ge11": "O159 1.78, Ge27 2.45, Ge23 2.45, Ge12 2.52", "Ge12": "H160 1.53, Ge24 2.44, Ge28 2.44, Ge11 2.52", "O159": "H161 0.97, Ge11 1.78", "H160": "Ge12 1.53"}, "loewdin_charges_e": {"Ge11": 0.55, "Ge12": 0.1, "O159": -0.69, "H160": 0.03, "mean of all atoms": 0.03}, "gap_eV": {"r²SCAN+rVV10": 1.74, "HSE06-D3(BJ)": 2.15}, "dipole_e_Å": -1.89}]}, "structures": {"about": "Positions in Å of the reacting groups and the atoms that hold them, with the vacuum along +z. The slab is periodic in its plane, so two bonded atoms may be printed a cell apart. The minima and saddles are r²SCAN+rVV10's.", "the path's start": "Ge11 9.00 7.97 15.17; Ge12 11.48 7.99 15.84; Ge23 8.12 6.02 13.96; Ge24 11.89 6.18 14.13; Ge27 8.09 9.97 14.07; Ge28 11.88 9.83 14.14; O159 7.89 7.67 16.92; H160 8.12 8.22 17.68; H161 7.91 6.73 17.19", "the saddle": "Ge11 8.91 7.96 15.15; Ge12 11.38 7.99 15.51; Ge23 8.09 5.97 14.03; Ge24 11.91 6.07 14.09; Ge27 8.07 10.01 14.12; Ge28 11.91 9.94 14.12; O159 8.95 7.85 17.06; H160 10.35 7.86 16.93; H161 8.59 7.03 17.43", "the path's end": "Ge11 8.75 7.98 15.36; Ge12 11.26 8.00 15.39; Ge23 8.11 6.02 14.03; Ge24 11.90 6.04 14.07; Ge27 8.10 9.98 14.10; Ge28 11.89 9.96 14.09; O159 8.02 8.01 16.98; H160 11.83 7.99 16.82; H161 7.94 7.13 17.36"}, "run_times": ["relaxations with the learned potential PET-MAD and D3(BJ) (158 atoms): 47 s on 8 vCPUs (AMD EPYC).", "r²SCAN+rVV10 relaxation in our DFT code, with the learned potential PET-MAD choosing the steps, 5 runs (158 to 161 atoms): 113 to 209 s each on 16 vCPUs (AMD EPYC, Intel Xeon).", "r²SCAN+rVV10 single point in our DFT code, with a search for lower electronic states, 8 runs (158 to 161 atoms): 208 to 423 s each on 16 vCPUs (AMD EPYC, Intel Xeon).", "search for the step's paths with the learned potential PET-MAD and D3(BJ) (161 atoms): 3,338 s on 16 vCPUs (AMD EPYC).", "r²SCAN+rVV10 relaxation of a molecule in our DFT code, with the learned potential PET-MAD choosing the steps (3 atoms): 17 s on 8 vCPUs (AMD EPYC).", "r²SCAN+rVV10 single point of a molecule in our DFT code, with a search for lower electronic states (3 atoms): 13 s on 8 vCPUs (AMD EPYC).", "r²SCAN+rVV10 search for saddles and their ends in our DFT code, with the learned potential PET-MAD choosing the steps (161 atoms): 1,550 s on 16 vCPUs (Intel Xeon).", "rev-vdW-DF2 single point of a molecule in our DFT code, with a search for lower electronic states (3 atoms): 9 s on 8 vCPUs (AMD EPYC).", "RPBE single point of a molecule in our DFT code, with a search for lower electronic states (3 atoms): 5 s on 8 vCPUs (AMD EPYC).", "HSE06-D3(BJ) single point of a molecule in our DFT code, with a search for lower electronic states (3 atoms): 10 s on 8 vCPUs (AMD EPYC).", "rev-vdW-DF2 single point in our DFT code, with a search for lower electronic states (158 atoms): 248 s on 16 vCPUs (AMD EPYC).", "RPBE single point in our DFT code, with a search for lower electronic states (158 atoms): 252 s on 16 vCPUs (Intel Xeon).", "HSE06-D3(BJ) single point in our DFT code, with a search for lower electronic states (158 atoms): 48 s on one H100.", "rev-vdW-DF2 single points on 3 structures in our DFT code, with a search for lower electronic states (161 atoms): 626 s on 16 vCPUs (AMD EPYC).", "RPBE single points on 3 structures in our DFT code, with a search for lower electronic states (161 atoms): 559 s on 16 vCPUs (AMD EPYC).", "HSE06-D3(BJ) single points on 3 structures in our DFT code, with a search for lower electronic states (161 atoms): 139 s on one H100.", "r²SCAN+rVV10 force constants by finite differences in our DFT code, 4 runs (158 to 161 atoms): 1,251 to 4,429 s each on 16 vCPUs (AMD EPYC, Intel Xeon).", "r²SCAN+rVV10 force constants by finite differences in our DFT code (3 atoms): 33 s on 8 vCPUs (AMD EPYC).", "single points of a molecule or a capped cluster in HSE06-D3(BJ), ωB97M-V, r²SCAN+rVV10, in a triple-zeta basis, in our DFT code, 2 runs (3 to 21 atoms): 4 to 42 s each on 8 vCPUs (AMD EPYC).", "single points of a molecule or a capped cluster in HSE06-D3(BJ), ωB97M-V, r²SCAN+rVV10, in a triple-zeta basis, in our DFT code, 3 runs (24 atoms): 37 to 72 s each on 16 vCPUs (Intel Xeon)."]}